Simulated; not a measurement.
{"material": "amorphous SiO₂/largely crystalline HfO₂ with an oxide layer of 50% Bi and 50% Rb", "family": "dipole layers between amorphous silica and largely crystalline hafnia", "design": {"dopant": "Rb", "codopant": "Bi", "share": 50}, "added_cations_1e14_per_cm2": {"Bi": 3.63, "Rb": 3.63}, "method": "Learned potentials made this structure. NEP89 quenched the two films, and PET-MAD relaxed them, and then, with every mass set to 25 u, melted the middle of the stack at 5000 K, held it at 3200 K for 4.5 ps, cooled it to 1400 K in 9 ps and then to 100 K, and relaxed it. r²SCAN at 500 eV (PAW, Γ point, dipole correction) then relaxed it for up to 12 steps, towards 0.12 eV/Å. Atoms tagged 0 stayed where the potentials put them, and those tagged 2 moved as one body. The undoped stacks' and crystalline oxides' values were calculated beforehand in the DFT code, with the same PAW files. A threshold shift is the vacuum step of a blank, which is the same stack with a layer of HfO₂, less this stack's.", "check_against_measurements": "This method missed its check: for six elements, differences between mean shifts were 0.32 V off, where 0.25 was allowed and predicting no change gives 0.44. That supports a large change's direction, and not its size. The other quantities are unchecked. No measured shift was compared for Bi. No measured shift was compared for Rb.", "limits": "There is no silicon channel, gate metal or fixed charge, and the layer was put at the interface by hand. The potentials have no explicit long-range electrostatics. PET-MAD's energies favour large dipoles more than r²SCAN's do, so it probably exaggerates differences between layers. The slab's free faces can set its gap. The melt's height is fixed by an assumed volume for each oxide, which the added thickness mostly repeats.", "note": "This is one small glass. Its step scatters from glass to glass by 0.6 to 1.2 V, depending on the layer, so only the mean of many is a prediction. A state's shares are as the DFT code divides it among the atoms, and another division would give other shares.", "zero_of_the_shifts": "The blank only adds HfO₂ to HfO₂, which should shift nothing, yet its vacuum step lies 0.26 ± 0.05 V from that of the stack with no layer, for an unknown cause. So the zero of these shifts is unsure by about that much, and those from the blank were mostly more negative than the measured ones.", "threshold_shift_of_all_cells_V": {"mean": -1.422, "standard_error": 0.084, "cells": 125, "mean_from_the_stack_with_no_layer": -1.171}, "r2SCAN": {"vacuum_step_hafnia_less_silica_eV": 0.829, "slab_gap_eV": 3.308, "highest_filled_state_shares": {"O": 0.95, "Si": 0.0, "Hf": 0.05, "Bi": 0.0, "Rb": 0.0}, "lowest_empty_state_shares": {"O": 0.68, "Si": 0.2, "Hf": 0.0, "Bi": 0.03, "Rb": 0.09}, "threshold_shift_V": -1.577, "largest_force_left_eV_per_angstrom": 0.666, "dopants": {"Bi": {"effective_coordination_number": 4.06, "oxygen_bond_angstrom": 2.193, "share_of_its_oxygens_on_Si": 0.07, "share_of_its_oxygens_on_Hf": 0.86}, "Rb": {"effective_coordination_number": 4.49, "oxygen_bond_angstrom": 2.871, "share_of_its_oxygens_on_Si": 0.61, "share_of_its_oxygens_on_Hf": 0.33}}, "Si_O_Si_bridges": 47, "oxygens_on_one_Si": 2, "O_O_bonds": 0}, "structure_from_the_learned_potentials": {"cell_angstrom": [10.5, 10.5, 29.0], "elements": "O Si Si O Si Si O O O O O O O O Si Si O Si O O Si O Si O O O O O O O O O Si Si Si Si O Si O O O O O O O O O Si Si Si O O Si O Si Si Si O O Si O Si O O O O O O O O Si O O O O Hf O Hf Hf O O Hf O O Hf O O O O O O O O O Hf O O O O Hf Hf O Hf Hf Hf O O Hf O Hf O O Hf Hf Hf O Hf O Hf Hf O Hf O O O O O O O O O O O O Hf O O Hf O O Hf Hf O O O Bi Bi O O O Bi Rb Rb O O Rb Rb O O Bi", "tags": "0011110101001001111010101000011110000011100111111000010001011110000010012121122121112112222211121212122112222122222112121111111221211112222112121111111111111111", "positions_angstrom": [[3.792, 8.636, 7.405], [7.759, 6.128, 5.672], [9.885, 0.93, 9.084], [5.374, 9.481, 11.983], [10.46, 8.725, 8.635], [1.832, 9.833, 10.684], [2.529, 9.743, 5.476], [4.016, 5.288, 9.601], [0.84, 8.974, 7.279], [9.713, 7.283, 8.779], [9.82, 1.981, 7.808], [0.315, 0.647, 5.788], [0.912, 8.702, 9.929], [5.934, 2.507, 5.382], [5.158, 8.145, 8.146], [5.808, 0.506, 11.55], [8.071, 3.409, 11.581], [3.167, 1.188, 8.828], [4.614, 1.582, 11.873], [5.305, 6.587, 7.764], [0.949, 1.301, 12.81], [7.894, 6.068, 7.283], [4.777, 5.367, 11.056], [7.062, 10.428, 5.336], [6.511, 3.056, 9.42], [6.581, 5.103, 5.224], [7.075, 1.338, 7.534], [5.059, 8.904, 5.099], [7.426, 7.683, 5.263], [5.067, 8.296, 9.727], [2.871, 8.627, 11.377], [6.133, 0.522, 9.969], [7.417, 4.112, 10.261], [0.003, 4.905, 5.811], [1.467, 10.311, 6.561], [2.9, 5.617, 5.605], [6.392, 8.9, 7.404], [5.436, 4.038, 5.689], [3.986, 4.14, 11.812], [4.598, 6.796, 11.793], [8.745, 1.48, 10.094], [0.161, 3.307, 5.658], [8.515, 2.015, 5.485], [6.364, 5.198, 10.83], [1.346, 10.389, 12.151], [0.768, 0.767, 9.879], [3.099, 2.552, 9.806], [8.504, 1.832, 11.639], [6.097, 1.601, 8.764], [7.073, 1.446, 5.915], [10.377, 5.223, 7.41], [4.625, 1.343, 8.113], [3.629, 8.592, 5.769], [8.648, 4.888, 9.474], [6.535, 8.962, 5.765], [9.963, 1.967, 6.188], [4.356, 5.309, 8.029], [2.026, 2.461, 12.213], [9.2, 5.596, 5.09], [3.446, 2.622, 11.421], [3.144, 10.487, 9.899], [4.421, 8.344, 11.219], [9.382, 9.934, 8.633], [1.372, 5.433, 5.137], [4.016, 4.548, 5.018], [2.956, 5.472, 7.231], [5.168, 4.098, 7.305], [2.117, 0.875, 7.635], [9.859, 1.704, 12.5], [3.246, 7.139, 5.197], [9.157, 5.873, 8.263], [7.26, 0.93, 12.23], [4.297, 7.474, 23.982], [2.547, 3.974, 18.338], [0.8, 10.288, 23.937], [6.083, 0.043, 19.732], [4.263, 9.21, 20.375], [0.799, 3.668, 22.447], [4.3, 8.92, 22.46], [7.018, 6.415, 14.634], [6.051, 5.083, 21.965], [2.559, 5.318, 19.868], [7.754, 6.42, 19.848], [4.32, 2.637, 16.479], [4.298, 3.668, 22.449], [6.234, 1.383, 17.994], [7.605, 5.267, 16.869], [6.051, 10.333, 21.975], [0.798, 5.034, 23.922], [7.797, 10.288, 23.936], [7.801, 5.035, 23.922], [2.549, 5.082, 21.966], [7.752, 3.96, 20.312], [5.885, 0.494, 14.914], [2.554, 0.118, 19.844], [7.796, 2.23, 23.978], [9.827, 6.659, 18.231], [7.796, 7.475, 23.981], [8.16, 2.507, 16.317], [6.048, 6.33, 23.552], [9.568, 0.022, 19.821], [4.297, 2.228, 23.98], [0.799, 8.922, 22.462], [0.843, 2.697, 18.628], [6.128, 2.001, 15.962], [2.55, 2.553, 22.165], [9.549, 7.807, 22.17], [7.799, 8.921, 22.461], [9.548, 10.334, 21.98], [5.998, 5.284, 19.83], [6.048, 7.807, 22.169], [2.548, 10.334, 21.978], [9.548, 6.329, 23.552], [9.547, 1.086, 23.561], [2.548, 6.33, 23.552], [0.819, 9.182, 20.353], [9.58, 5.342, 19.841], [0.799, 2.23, 23.977], [7.85, 2.724, 18.629], [6.048, 1.083, 23.559], [2.553, 9.216, 18.346], [0.868, 7.893, 18.774], [0.836, 6.475, 20.222], [9.563, 1.379, 18.248], [0.852, 3.962, 20.313], [6.002, 3.851, 18.38], [9.85, 9.255, 18.234], [9.548, 2.555, 22.166], [4.303, 10.286, 23.934], [0.78, 1.199, 20.092], [4.3, 5.034, 23.922], [4.299, 6.479, 20.22], [2.551, 6.726, 18.29], [2.507, 1.438, 18.278], [4.215, 7.936, 18.803], [9.549, 5.082, 21.965], [6.047, 2.554, 22.166], [7.797, 3.669, 22.448], [2.549, 7.808, 22.17], [4.267, 3.94, 20.283], [4.202, 2.684, 18.512], [2.548, 1.085, 23.56], [7.824, 9.189, 20.155], [0.799, 7.474, 23.981], [7.804, 1.23, 20.014], [5.664, 5.585, 16.086], [7.896, 7.837, 18.266], [1.085, 1.282, 14.378], [9.569, 3.888, 18.497], [0.601, 2.724, 16.575], [8.281, 4.665, 15.006], [2.418, 3.896, 15.055], [1.204, 4.846, 10.036], [5.653, 6.589, 18.107], [5.727, 9.219, 18.263], [3.197, 0.039, 15.781], [7.413, 9.048, 14.06], [4.384, 1.192, 19.93], [6.368, 3.764, 14.836], [9.886, 1.196, 16.081]]}, "structure_after_r2SCAN": {"cell_angstrom": [10.5, 10.5, 29.0], "elements": "O Si Si O Si Si O O O O O O O O Si Si O Si O O Si O Si O O O O O O O O O Si Si Si Si O Si O O O O O O O O O Si Si Si O O Si O Si Si Si O O Si O Si O O O O O O O O Si O O O O Hf O Hf Hf O O Hf O O Hf O O O O O O O O O Hf O O O O Hf Hf O Hf Hf Hf O O Hf O Hf O O Hf Hf Hf O Hf O Hf Hf O Hf O O O O O O O O O O O O Hf O O Hf O O Hf Hf O O O Bi Bi O O O Bi Rb Rb O O Rb Rb O O Bi", "tags": "0011110101001001111010101000011110000011100111111000010001011110000010012121122121112112222211121212122112222122222112121111111221211112222112121111111111111111", "positions_angstrom": [[3.792, 8.636, 7.405], [7.759, 6.128, 5.672], [9.9, 0.949, 9.103], [5.462, 9.425, 11.998], [10.48, 8.727, 8.653], [1.923, 9.743, 10.757], [2.529, 9.743, 5.476], [4.038, 5.249, 9.602], [0.84, 8.974, 7.279], [9.707, 7.297, 8.767], [9.82, 1.981, 7.808], [0.315, 0.647, 5.788], [0.924, 8.736, 9.952], [5.934, 2.507, 5.382], [5.158, 8.145, 8.146], [5.882, 0.455, 11.563], [8.162, 3.406, 11.572], [3.168, 1.144, 8.844], [4.651, 1.486, 11.902], [5.305, 6.587, 7.764], [1.014, 1.276, 12.855], [7.894, 6.068, 7.283], [4.816, 5.313, 11.043], [7.062, 10.428, 5.336], [6.522, 3.027, 9.442], [6.581, 5.103, 5.224], [7.075, 1.338, 7.534], [5.059, 8.904, 5.099], [7.426, 7.683, 5.263], [5.079, 8.277, 9.728], [2.945, 8.563, 11.413], [6.156, 0.49, 9.967], [7.451, 4.076, 10.27], [0.003, 4.905, 5.811], [1.467, 10.311, 6.561], [2.9, 5.617, 5.605], [6.392, 8.9, 7.404], [5.436, 4.038, 5.689], [4.096, 4.063, 11.815], [4.671, 6.744, 11.792], [8.761, 1.465, 10.129], [0.161, 3.307, 5.658], [8.515, 2.015, 5.485], [6.406, 5.18, 10.809], [1.369, 10.367, 12.131], [0.796, 0.917, 9.851], [3.179, 2.489, 9.839], [8.564, 1.821, 11.69], [6.101, 1.58, 8.776], [7.073, 1.446, 5.915], [10.377, 5.223, 7.41], [4.625, 1.343, 8.113], [3.629, 8.592, 5.769], [8.651, 4.867, 9.449], [6.535, 8.962, 5.765], [9.963, 1.967, 6.188], [4.356, 5.309, 8.029], [2.072, 2.422, 12.198], [9.2, 5.596, 5.09], [3.514, 2.562, 11.458], [3.144, 10.41, 9.873], [4.504, 8.296, 11.247], [9.415, 9.946, 8.66], [1.372, 5.433, 5.137], [4.016, 4.548, 5.018], [2.956, 5.472, 7.231], [5.168, 4.098, 7.305], [2.117, 0.875, 7.635], [9.938, 1.691, 12.518], [3.246, 7.139, 5.197], [9.157, 5.873, 8.263], [7.304, 0.926, 12.242], [4.909, 7.687, 24.304], [3.137, 4.149, 18.589], [1.412, 10.501, 24.259], [6.697, 0.273, 20.088], [4.857, 9.393, 20.679], [1.411, 3.881, 22.769], [4.912, 9.133, 22.782], [7.743, 6.064, 15.257], [6.663, 5.296, 22.287], [3.161, 5.485, 20.169], [8.368, 6.639, 20.148], [5.04, 2.827, 16.799], [4.91, 3.88, 22.771], [6.873, 1.607, 18.319], [8.17, 4.214, 17.066], [6.663, 10.546, 22.297], [1.41, 5.246, 24.244], [8.409, 10.5, 24.258], [8.413, 5.247, 24.244], [3.161, 5.295, 22.288], [8.384, 4.174, 20.62], [6.143, 0.263, 15.358], [3.169, 0.291, 20.171], [8.408, 2.443, 24.3], [10.435, 6.879, 18.557], [8.408, 7.687, 24.302], [8.827, 1.88, 15.971], [6.66, 6.542, 23.874], [10.159, 0.282, 20.155], [4.909, 2.441, 24.302], [1.411, 9.134, 22.784], [1.428, 2.868, 18.876], [6.728, 1.84, 16.16], [3.162, 2.766, 22.487], [10.161, 8.02, 22.492], [8.411, 9.134, 22.783], [10.16, 10.546, 22.302], [6.606, 5.544, 20.206], [6.66, 8.02, 22.491], [3.16, 10.547, 22.3], [10.16, 6.541, 23.874], [10.159, 1.299, 23.883], [3.16, 6.542, 23.874], [1.465, 9.395, 20.678], [10.212, 5.539, 20.143], [1.411, 2.443, 24.299], [8.429, 2.954, 18.957], [6.66, 1.295, 23.881], [3.186, 9.4, 18.648], [1.491, 8.084, 19.114], [1.457, 6.68, 20.555], [10.058, 1.602, 18.521], [1.463, 4.162, 20.6], [6.512, 4.13, 18.79], [10.479, 9.489, 18.597], [10.16, 2.768, 22.488], [4.915, 10.499, 24.256], [1.37, 1.416, 20.352], [4.912, 5.246, 24.244], [4.92, 6.7, 20.5], [3.164, 6.902, 18.596], [3.139, 1.616, 18.609], [4.85, 8.128, 19.083], [10.162, 5.295, 22.286], [6.659, 2.767, 22.488], [8.409, 3.882, 22.77], [3.161, 8.021, 22.492], [4.816, 4.139, 20.61], [4.797, 2.86, 18.844], [3.161, 1.297, 23.882], [8.449, 9.406, 20.474], [1.411, 7.687, 24.303], [8.398, 1.463, 20.383], [6.35, 5.232, 16.684], [8.521, 8.134, 18.621], [1.279, 1.242, 14.402], [10.195, 4.087, 18.774], [1.239, 2.63, 16.818], [8.792, 4.165, 15.064], [2.93, 4.135, 15.552], [0.904, 4.055, 10.02], [6.345, 6.765, 18.327], [6.392, 9.406, 18.632], [3.57, 0.255, 16.129], [7.424, 8.717, 14.305], [5.005, 1.396, 20.27], [6.931, 3.343, 14.722], [10.598, 0.966, 16.424]]}, "run_times": ["melt and quench of 2 cells with the learned potential PET-MAD, 64 runs (160 atoms): 1,852 to 6,949 s each on 4 vCPUs (AMD EPYC, Intel Xeon).", "r²SCAN relaxation, 125 runs (160 atoms): 99 to 931 s each on 16 vCPUs (AMD EPYC, Intel Xeon).", "HSE06 single point, 3 runs (160 atoms): 389 to 431 s each on 16 vCPUs (AMD EPYC)."]}